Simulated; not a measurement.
{"formula": "In4PbBi3", "space_group": "I4/mcm", "property": "orbital make-up of the electronic states", "method": {"name": "r²SCAN+rVV10, with Löwdin's projections of the states", "program": "our DFT code", "known_error": "In our tests on 61 crystals, our DFT code and VASP agreed within 0.05 eV on a centre and 1 point on a share nine times in ten, but another choice of orbitals often changes a share by 10 to 60% of itself, and typically moves a centre by 0.1 eV, or by 0.3 for an early metal's d and 0.7 for a metal's p."}, "notes": ["Our DFT code projects the states on free atoms' orbitals, made orthogonal by Löwdin's method, and our own script averages over energy, so counts and shares are approximate.", "A shell's centre is the mean energy of the middle 80% of its filled states, over all its element's atoms, and its marks are the means around their 10% and 90% points. Its count includes its share of the bonds, so a formally empty shell has one too.", "Energies are from the Fermi level, and states are counted down to −17 eV. A shell may have gaps between its marks, so its centre is a mean and needn't be a level. Weight in a distant band can pull a mark far out, and the centre too.", "Densities of states are of both spins, and are converged to about 5%, except beside narrow peaks and in dips. Those at the Fermi level are averaged over about 0.1 eV, so beside a steep edge they take in its tail.", "The rest of the states lies in shells that aren't named, such as most elements' outer s, or in no orbital, as between the atoms.", "These states are calculated without spin–orbit coupling, which would split Bi 6p, In 5p and Pb 6p."], "structure": {"cell": {"a": 8.423, "c": 13.114}, "sites": [["In", "16l", 0.1468, 0.6468, 0.1666], ["Pb", "4c", 0, 0, 0], ["Bi", "4a", 0, 0, 0.25], ["Bi", "8h", 0.3537, 0.8537, 0]], "relaxed_in": "r²SCAN+rVV10", "starting_structure": "a calculated one from the Materials Project"}, "values": {"filled_shells": {"In 5s": {"electrons_per_atom": 1.4, "centre_eV": -4.5, "lower_mark_eV": -7.4, "upper_mark_eV": -1.0}, "In 5p": {"electrons_per_atom": 1.6, "centre_eV": null, "lower_mark_eV": null, "upper_mark_eV": -0.6}, "Pb 6s": {"electrons_per_atom": 1.8, "centre_eV": -7.96, "lower_mark_eV": -10.9, "upper_mark_eV": -2.5}, "Pb 6p": {"electrons_per_atom": 2.0, "centre_eV": null, "lower_mark_eV": null, "upper_mark_eV": -0.8}, "Bi 6s": {"electrons_per_atom": 1.8, "centre_eV": -10.62, "lower_mark_eV": -12.1, "upper_mark_eV": -5.2}, "Bi 6p": {"electrons_per_atom": 3.2, "centre_eV": -2.53, "lower_mark_eV": -6.5, "upper_mark_eV": -0.5}}, "states_at_the_fermi_level_per_eV_per_atom": 0.41, "mean_states_per_eV_per_atom_in_ranges_from_the_fermi_level": {"−1.5 to 0 eV": 0.56, "−0.3 to 0 eV": 0.47, "0 to 0.3 eV": 0.4, "0 to 1.5 eV": 0.44}, "shares_at_the_fermi_level_percent": {"Bi 6p": 51, "In 5p": 24, "In 5s": 14, "Pb 6p": 4, "Bi 6s": 2, "Pb 6s": 2, "the rest": 2}, "states_at_the_fermi_level_per_eV_per_atom_of_its_element": {"In 5s": 0.12, "In 5p": 0.2, "Pb 6s": 0.058, "Pb 6p": 0.15, "Bi 6s": 0.023, "Bi 6p": 0.57}}, "ground_state": {"method": "r²SCAN+rVV10", "program": "our DFT code", "energy_above_hull_meV_per_atom": 53, "magnetic_order": "none"}, "notes_on_the_results": {"notes": ["Part of In 5p lies far down, among the s bands, which pull its lower mark down to −10.8 eV, and can pull its centre too, which comes out at −3.69 eV, so neither is given as a value.", "Part of Pb 6p lies far down, among the s bands, which pull its lower mark down to −9.9 eV, and can pull its centre too, which comes out at −3.20 eV, so neither is given as a value.", "Within 1.5 eV of the Fermi level the density of states, per eV and atom and averaged over about 0.1 eV, is highest (0.65) at −0.65 eV. Within 1.5 eV of the Fermi level it is lowest (0.35) at +0.90 eV."]}, "run_times": {"this_property": ["Our DFT code, r²SCAN+rVV10 single point with density of states (16 atoms, 6×6×6 k-mesh, 10×10×10 k-mesh for the density of states): 62 s on 16 vCPUs (AMD EPYC)."]}}